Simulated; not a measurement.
{"formula": "Fe13O15", "space_group": "P-1", "property": "electric field gradients and quadrupole couplings", "method": {"name": "r²SCAN+U (U = 2.5 eV on Fe)", "program": "dft", "known_error": "In our tests on 74 crystals, none a known magnet or with a U, 83 quadrupole couplings lay typically 10% from the measured ones, but small ones can be far off, and in four salts with nearly degenerate d orbitals Fe's Mössbauer splittings were mostly 1.6 to 3 times too large."}, "notes": ["The gradients are for atoms at rest. Vzz is the tensor's principal value of largest size. A coupling is the size of eQVzz/h, for the isotope's tabulated quadrupole moment Q (Stone, IAEA, INDC(NDS)-0833, 2021). A site's number counts its element's sites in the structure's order.", "The gradients are those of the magnetic state, whose order, uneven filling of the orbitals or slight distortion can give a site a gradient or an asymmetry that the structure's symmetry forbids. Where it makes a site's atoms differ, the largest is given. An NQR line leaves out the hyperfine field of that order, which would split it.", "The remaining notes are on the crystal's structure and ground state.", "In our tests on oxides, the gap in r²SCAN with a U missed measured ones by 0.5 eV on average, and was about as often too wide as too narrow.", "r²SCAN+U can choose the wrong magnetic order, or give one to a crystal that really has none."], "caution": "Some of these results are doubtful; see the notes after them.", "values": {"sites": {"Fe1": {"Vzz_1e21_V_per_m2": 16.2, "asymmetry": 0.28}, "Fe2": {"Vzz_1e21_V_per_m2": -2.5, "asymmetry": 0.78}, "Fe3": {"Vzz_1e21_V_per_m2": 1.61, "asymmetry": 0.31}, "Fe4": {"Vzz_1e21_V_per_m2": 12.8, "asymmetry": 0.29}, "Fe5": {"Vzz_1e21_V_per_m2": 13.1, "asymmetry": 0.23}, "Fe6": {"Vzz_1e21_V_per_m2": 13.6, "asymmetry": 0.07}, "Fe7": {"Vzz_1e21_V_per_m2": 16.6, "asymmetry": 0.03}, "O1": {"Vzz_1e21_V_per_m2": -5.87, "asymmetry": 0.48, "Vzz_axis": "at 90° to its shortest bond (to Fe)", "isotope": "17O", "quadrupole_coupling_size_MHz": 3.63, "highest_NQR_line_MHz": 1.05}, "O2": {"Vzz_1e21_V_per_m2": -1.65, "asymmetry": 0.8, "Vzz_axis": "at 14° to its shortest bond (to Fe)", "isotope": "17O", "quadrupole_coupling_size_MHz": 1.02, "highest_NQR_line_MHz": 0.279}, "O3": {"Vzz_1e21_V_per_m2": -2.19, "asymmetry": 0.43, "Vzz_axis": "at 14° to its shortest bond (to Fe)", "isotope": "17O", "quadrupole_coupling_size_MHz": 1.35, "highest_NQR_line_MHz": 0.393}, "O4": {"Vzz_1e21_V_per_m2": -3.23, "asymmetry": 0.16, "Vzz_axis": "at 89° to its shortest bond (to Fe)", "isotope": "17O", "quadrupole_coupling_size_MHz": 2.0, "highest_NQR_line_MHz": 0.596}, "O5": {"Vzz_1e21_V_per_m2": -1.03, "asymmetry": 0.73, "Vzz_axis": "at 80° to its shortest bond (to Fe)", "isotope": "17O", "quadrupole_coupling_size_MHz": 0.639, "highest_NQR_line_MHz": 0.177}, "O6": {"Vzz_1e21_V_per_m2": -2.45, "asymmetry": 0.79, "Vzz_axis": "towards a neighbouring Fe", "isotope": "17O", "quadrupole_coupling_size_MHz": 1.51, "highest_NQR_line_MHz": 0.414}, "O7": {"Vzz_1e21_V_per_m2": 1.85, "asymmetry": 0.9, "Vzz_axis": "towards a neighbouring Fe", "isotope": "17O", "quadrupole_coupling_size_MHz": 1.15, "highest_NQR_line_MHz": 0.308}, "O8": {"Vzz_1e21_V_per_m2": -1.99, "asymmetry": 0.28, "Vzz_axis": "at 18° to its shortest bond (to Fe)", "isotope": "17O", "quadrupole_coupling_size_MHz": 1.23, "highest_NQR_line_MHz": 0.364}}}, "structure": {"cell": {"a": 5.225, "b": 6.834, "c": 9.097, "alpha": 72.24, "beta": 72.92, "gamma": 82.66}, "sites": [["Fe", "1a", 0, 0, 0], ["Fe", "2i", 0.1073, 0.771, 0.4734], ["Fe", "2i", 0.2107, 0.2015, 0.2039], ["Fe", "2i", 0.2467, 0.6042, 0.9423], ["Fe", "2i", 0.3257, 0.012, 0.6663], ["Fe", "2i", 0.4085, 0.4069, 0.3966], ["Fe", "2i", 0.4651, 0.7867, 0.1414], ["O", "1g", 0, 0.5, 0.5], ["O", "2i", 0.0979, 0.909, 0.2399], ["O", "2i", 0.1361, 0.2811, 0.9864], ["O", "2i", 0.1789, 0.7352, 0.691], ["O", "2i", 0.252, 0.103, 0.4307], ["O", "2i", 0.3739, 0.4729, 0.1688], ["O", "2i", 0.4066, 0.9023, 0.8983], ["O", "2i", 0.4983, 0.2875, 0.6132]], "relaxed_in": "r²SCAN+U (U = 2.5 eV on Fe)", "starting_structure": "a calculated one from the Materials Project"}, "ground_state": {"method": "r²SCAN+U", "program": "dft", "energy_above_hull_meV_per_atom": 51, "magnetic_order": "antiferromagnetic"}, "notes_on_the_results": {"notes": ["By Löwdin's projections, O1's p orbital along the axis of Vzz holds 1.82 electrons, and the two across it 1.69 each on average; O4's p orbital along the axis of Vzz holds 1.79 electrons, and the two across it 1.72 each on average; O6's p orbital along the axis of Vzz holds 1.79 electrons, and the two across it 1.74 each on average. These counts move charge from anions to cations, so they compare only between sites with like neighbours, and to about 0.03 electron. In our tests an imbalance of under 0.2 electron followed the gradient poorly.", "Where the asymmetry is near 1, Vzz's sign and axis say little.", "The remaining notes are on the crystal's structure and ground state.", "The lowest calculated mixture of competing phases rests on the fitted energy of Fe, with which that metal's compounds are usually off by 0.1 eV for each of its atoms, and seldom by over 0.3. Alloys and other metal-rich compounds of Fe are left out in r²SCAN+U, and one of them might lower the mixture.", "The electrons with a U may settle in several states, and this is the lowest that a search found in this cell."]}, "run_times": {"this_property": ["r²SCAN+U single point with electric field gradients (56 atoms, 72 k-points, spin-polarised): 6.0 min on 16 vCPUs (AMD EPYC).", "r²SCAN+U single point (56 atoms, 72 k-points, spin-polarised): 10 min on 16 vCPUs (AMD EPYC).", "Together these used 4.3 vCPU-hours."]}}